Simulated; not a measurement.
{"material": "amorphous Al₆₃La₃₂Si₅ oxide", "family": "amorphous high-κ oxides", "design": {"base": "Al", "second": "La", "second_percent": 32, "third": "Si", "third_percent": 5, "fourth": null, "fourth_percent": 0, "nitrogen": 0}, "nominal_atomic_percent": {"Al": 24.95, "La": 12.67, "O": 60.4, "Si": 1.98}, "method": "One cell of this glass, which learned potentials quenched from the melt and DFT then relaxed. One cell's values scatter about the glass's. Springs kept the hot anions from pairing. So fast a quench leaves more disorder than a real glass has, and the composition may really crystallise or unmix. VASP then calculated the cells in r²SCAN+rVV10 at one k-point, without spin. A cell counts as relaxed if no force is over 0.15 eV/Å. A learned potential proposes how the ions follow a strain or a field, and directions in which it slides are pinned. That can leave one cell's modulus a fifth too high. The moduli are Voigt's averages, an upper bound. Neighbours are counted within 1.32 times the cation's usual distance to its three nearest anions, and their means are over the cations. The mean bond length averages each kind of bond's median. The formation energy is from the elements' crystals and molecules, whose runs had their own cutoff and k-meshes, with no correction. The electrons' responses are plain r²SCAN's. The spectrum is of independent electrons on a finer mesh, with the empty bands raised by HSE06's shift. Tauc's line is fitted where α is 30,000 to 200,000 per cm, and no gap is given where it ends well below the cells' lowest transitions. The index is at 633 nm, from ε∞ in a finite field, with that spectrum's dispersion.", "check_against_measurements": {"summary": "Against measurements on dense films and bulk glasses of oxides and oxynitrides, this method's mean error, and its root-mean-square error in a change, were: density 1% low and 5% (45 cases); Young's modulus 18% low and 21% (29 cases); index 1% high and 3% (34 cases); dielectric constant κ 3% low and 37% (76 cases); Tauc gap 13% low and 23% (31 cases, and 1 with no value). Over amorphous materials of all sorts, they were 1% high and 2% for 50 bond lengths, and 1% high and 13% for 53 coordination numbers. No formation energy or thermal conductivity was compared.", "properties": {"density": {"bar": "met", "least_change_taken_as_resolved": "12%"}, "Young's modulus": {"bar": "missed, with an error in a change of 21% (23% among films), against a bar of 11% and 64% for predicting no change", "least_change_taken_as_resolved": "26%"}, "refractive index": {"bar": "missed, with an error in a change of 4.1% among films, against a bar of 3.5% and 19% for predicting no change", "least_change_taken_as_resolved": "7%"}, "dielectric constant κ": {"bar": "missed, with an error in a change of 37% (45% among films), against a bar of 15% and 90% for predicting no change", "least_change_taken_as_resolved": "57%"}, "Tauc gap": {"bar": "missed, with an error in a change of 23%, against a bar of 9% and 39% for predicting no change", "least_change_taken_as_resolved": "26%"}, "mean bond length": {"bar": "missed, with an error in a change of 2.7% among films, against a bar of 2% and 22% for predicting no change", "least_change_taken_as_resolved": "4%"}, "mean coordination number": {"bar": "missed, with an error in a change of 13% (15% among films), against a bar of 10% and 69% for predicting no change", "least_change_taken_as_resolved": "17%"}}}, "atoms_in_the_cell": {"Al": 25, "La": 13, "O": 61, "Si": 2}, "density_g_per_cm3": 4.462, "youngs_modulus_gpa": 112.114, "mean_coordination": 5.45, "mean_bond_length_angstrom": 2.119, "formation_energy_ev_per_atom": -3.425, "static_dielectric_constant": 14.823, "refractive_index": 1.818, "tauc_gap_ev": 6.008, "bulk_modulus_gpa": 102.042, "shear_modulus_gpa": 42.568, "electronic_dielectric_constant": 3.241, "hse06_gap_between_levels_at_gamma_ev": 5.429, "failures": [], "structure_from_the_learned_potential": {"cubic_cell_side_angstrom": 10.944, "positions_angstrom": {"Al": [[3.8, 7.771, 7.309], [7.78, 2.225, 8.014], [10.376, 5.716, 1.775], [7.974, 9.065, 1.583], [7.241, 2.045, 5.067], [4.365, 6.125, 4.574], [3.065, 10.688, 7.104], [3.42, 5.048, 7.401], [0.573, 4.172, 7.476], [0.759, 6.385, 9.855], [1.99, 1.775, 8.906], [4.824, 4.665, 1.997], [7.872, 0.082, 10.04], [4.793, 1.94, 7.087], [6.457, 6.345, 0.161], [2.275, 6.559, 1.822], [2.379, 8.295, 4.106], [6.674, 0.898, 1.641], [9.897, 0.178, 2.249], [8.325, 10.058, 4.319], [10.433, 1.027, 10.241], [8.615, 4.089, 6.111], [3.875, 6.329, 10.391], [10.715, 8.397, 3.108], [8.656, 2.98, 2.763]], "La": [[1.45, 2.624, 1.425], [9.055, 4.159, 10.208], [7.516, 6.277, 3.406], [9.064, 8.024, 10.098], [1.245, 9.523, 0.012], [3.924, 2.328, 3.94], [5.442, 9.481, 4.886], [5.176, 9.653, 9.662], [0.53, 8.876, 7.008], [0.005, 1.469, 5.573], [4.829, 2.787, 10.179], [0.865, 5.181, 4.517], [6.835, 6.387, 7.542]], "O": [[8.654, 1.716, 9.477], [6.412, 5.186, 1.526], [7.554, 8.861, 3.304], [5.227, 0.202, 2.458], [0.988, 0.437, 9.447], [10.702, 2.716, 10.738], [9.293, 4.377, 1.91], [7.316, 0.528, 4.283], [7.678, 7.326, 1.177], [8.113, 3.482, 4.396], [3.501, 0.999, 8.319], [0.69, 8.171, 4.704], [8.777, 8.16, 7.759], [4.749, 4.63, 3.769], [9.949, 1.801, 3.058], [9.57, 10.418, 10.099], [8.192, 10.916, 1.75], [4.307, 0.424, 6.035], [4.002, 3.465, 7.663], [2.665, 0.786, 2.494], [7.27, 9.449, 10.845], [2.805, 6.561, 3.782], [0.413, 7.992, 9.225], [0.12, 5.09, 8.862], [10.015, 6.721, 3.166], [4.083, 3.115, 1.651], [8.019, 5.721, 5.767], [3.196, 8.431, 5.731], [5.116, 5.049, 10.144], [0.989, 2.506, 7.653], [1.109, 5.2, 2.072], [10.381, 4.036, 6.109], [5.46, 8.341, 7.506], [6.348, 0.844, 10.817], [3.538, 10.032, 0.606], [7.162, 2.488, 2.043], [2.135, 6.786, 10.879], [7.426, 10.425, 8.356], [2.537, 2.709, 10.275], [1.517, 10.861, 6.313], [2.99, 9.221, 8.151], [1.661, 3.023, 4.227], [5.18, 7.548, 10.537], [5.614, 7.268, 4.28], [3.541, 9.402, 3.29], [7.638, 6.124, 9.755], [1.829, 5.1, 6.665], [10.376, 6.192, 0.117], [6.108, 1.883, 8.246], [9.767, 10.465, 6.889], [9.877, 8.988, 1.573], [3.335, 6.43, 8.568], [3.847, 5.969, 1.35], [0.177, 0.468, 1.023], [1.432, 8.133, 2.275], [7.686, 9.409, 5.838], [10.035, 10.131, 3.812], [4.406, 6.049, 6.342], [8.075, 4.005, 7.891], [8.447, 2.033, 6.39], [5.669, 2.524, 5.593]], "Si": [[8.39, 9.678, 7.277], [3.716, 10.558, 2.132]]}}, "structure_relaxed_by_dft": {"cubic_cell_side_angstrom": 10.934, "positions_angstrom": {"Al": [[3.798, 7.768, 7.306], [7.776, 2.227, 8.007], [10.365, 5.71, 1.769], [7.962, 9.057, 1.58], [7.235, 2.048, 5.049], [4.37, 6.118, 4.572], [3.071, 10.679, 7.094], [3.415, 5.052, 7.403], [0.584, 4.163, 7.464], [0.764, 6.378, 9.844], [1.982, 1.754, 8.891], [4.833, 4.655, 1.983], [7.857, 0.087, 10.035], [4.794, 1.948, 7.081], [6.45, 6.34, 0.149], [2.281, 6.548, 1.833], [2.368, 8.283, 4.112], [6.657, 0.897, 1.652], [9.886, 0.156, 2.237], [8.322, 10.04, 4.33], [10.42, 1.014, 10.227], [8.62, 4.081, 6.104], [3.87, 6.332, 10.388], [10.696, 8.386, 3.114], [8.657, 2.975, 2.756]], "La": [[1.431, 2.61, 1.441], [9.074, 4.164, 10.19], [7.506, 6.261, 3.39], [9.048, 8.019, 10.09], [1.24, 9.507, 0.024], [3.925, 2.338, 3.938], [5.433, 9.48, 4.863], [5.165, 9.652, 9.645], [0.526, 8.887, 7.01], [0.0, 1.467, 5.553], [4.796, 2.777, 10.166], [0.857, 5.19, 4.512], [6.836, 6.388, 7.511]], "O": [[8.646, 1.715, 9.469], [6.422, 5.173, 1.51], [7.556, 8.849, 3.298], [5.218, 0.194, 2.473], [0.982, 0.417, 9.428], [10.684, 2.7, 10.736], [9.293, 4.363, 1.896], [7.306, 0.516, 4.295], [7.675, 7.319, 1.162], [8.128, 3.485, 4.387], [3.51, 0.988, 8.323], [0.678, 8.14, 4.715], [8.787, 8.166, 7.755], [4.761, 4.629, 3.758], [9.945, 1.787, 3.046], [9.552, 10.404, 10.091], [8.179, 10.91, 1.742], [4.314, 0.434, 6.031], [3.968, 3.452, 7.641], [2.651, 0.787, 2.502], [7.259, 9.442, 10.837], [2.812, 6.554, 3.78], [0.414, 7.983, 9.216], [0.144, 5.066, 8.869], [9.992, 6.713, 3.158], [4.084, 3.107, 1.646], [8.041, 5.718, 5.75], [3.186, 8.426, 5.734], [5.102, 5.042, 10.136], [0.99, 2.494, 7.638], [1.104, 5.193, 2.068], [10.384, 4.029, 6.099], [5.457, 8.342, 7.507], [6.335, 0.853, 10.817], [3.526, 10.026, 0.606], [7.144, 2.481, 2.078], [2.131, 6.778, 10.882], [7.417, 10.426, 8.347], [2.514, 2.69, 10.266], [1.526, 10.863, 6.301], [2.992, 9.22, 8.152], [1.666, 3.034, 4.211], [5.177, 7.549, 10.533], [5.622, 7.259, 4.289], [3.522, 9.386, 3.292], [7.624, 6.122, 9.727], [1.824, 5.119, 6.661], [10.37, 6.196, 0.113], [6.103, 1.902, 8.246], [9.744, 10.475, 6.848], [9.869, 8.99, 1.572], [3.326, 6.433, 8.569], [3.854, 5.965, 1.355], [0.177, 0.46, 1.017], [1.424, 8.117, 2.285], [7.66, 9.379, 5.833], [10.029, 10.116, 3.813], [4.4, 6.05, 6.342], [8.09, 4.007, 7.883], [8.437, 2.048, 6.378], [5.673, 2.546, 5.594]], "Si": [[8.375, 9.676, 7.262], [3.703, 10.546, 2.14]]}}, "run_times": ["melt and quench on the learned potential PET-MAD-S 1.6 (with VASP's single points, to correct its pressure), 6 runs (101 atoms): 7,102 to 9,101 s each on 4 vCPUs (AMD EPYC).", "r²SCAN+rVV10 relaxation in VASP, 6 runs (101 atoms): 288 to 830 s each on 16 vCPUs (AMD EPYC, Intel Xeon).", "r²SCAN response to a field in VASP, 4 runs (101 atoms): 1,281 to 3,674 s each on 16 vCPUs (AMD EPYC, Intel Xeon).", "r²SCAN response to a field in VASP (again, by damped steps, as the Born charges had missed their sum rule), 2 runs (101 atoms): 1,384 to 2,342 s each on 16 vCPUs (AMD EPYC, Intel Xeon).", "r²SCAN+rVV10 force constants in VASP, 4 runs (101 atoms): 559 to 1,288 s each on 16 vCPUs (AMD EPYC, Intel Xeon).", "r²SCAN+rVV10 elastic constants in VASP, 6 runs (101 atoms): 1,326 to 1,833 s each on 16 vCPUs (AMD EPYC, Intel Xeon).", "HSE06 levels in VASP, 4 runs (101 atoms): 164 to 417 s each on 16 vCPUs (AMD EPYC, Intel Xeon).", "r²SCAN optical spectrum in VASP, 4 runs (101 atoms): 874 to 1,149 s each on 16 vCPUs (AMD EPYC, Intel Xeon)."]}